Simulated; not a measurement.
{"material": "Li on GaP(110)", "family": "semiconductors under one contact", "design": {"semiconductor": "GaP", "face": "(110)", "contact": "Li"}, "name": "Li on GaP(110)", "semiconductor": "GaP", "semiconductor_face": "(110)", "contact": "Li", "contact_structure": "bcc", "contact_space_group": "Im-3m", "spin": "none, so any magnetic order is left out", "terminating_element": null, "segregated_element": null, "method": "Periodic cells of alternating semiconductor and contact, each with two interfaces and its own orientation of the contact, which takes the strain. The learned potential PET-MAD chose each cell's endings and arrangement. Our DFT code then relaxed all but the semiconductor's middle in r²SCAN (PAW, 480 eV). A barrier joins r²SCAN's Fermi level to the bulk's HSE06 band edges through the electrostatic potential in that middle, with spin–orbit coupling in the valence edge. It and the interface energy are means of the cell's two interfaces. The interface energy is against the bulk semiconductor and the strained contact, whose strain energy is the learned potential's, at the chemical potentials given, which are in the middle of any range that is left free, and against the pure element for any added atoms. That with no reservoir has each cell at the potentials that favour it least, of those that the two crystals allow. A relaxation has settled once its forces are under 0.12 eV/Å and the next step promises under 0.03 eV, or once they are under 0.35 eV/Å and two steps have gained under 0.03 eV.", "check_against_measurements": {"summary": "The calculated electron barriers were compared with 84 published values, for cleanly laid metals and a few silicides on 16 semiconductors, and their difference between two semiconductors under one contact was 0.42 eV off (root mean square), or 0.38 eV without two partly finished cases. Diamond, SiC, GaN and ZnO were then set aside, as their barriers had been 0.6 to 1.2 eV off in separate checks of changing the contact, and on the other eleven it was 0.30 eV off, against 0.58 eV for predicting none, with barriers that were 0.16 eV too low on average, and nearly 0.4 eV on ZnS, ZnTe and CdTe. The difference between two contacts on one III–V crystal was worse than predicting none, and so was that between two nitrides or other such compounds on Si or Ge. On Ge, counting a later comparison, six of the seven contacts that were calculated under 0.35 eV measure 0.49 to 0.60. The ordered alloys, InAs, GaSb, AlSb, AlP, BP, BAs, BeTe, CdSe, the polar faces of CdS, compound contacts on any of these but Si and Ge, hole barriers, interface energies and the effect of changing the face are unchecked.", "properties": {"electron barrier": {"bar": "missed, with an error in a change of 0.42 eV, against a bar of 0.40 and 1.50 for predicting no change, once two partly finished cases are counted", "least_change_taken_as_resolved": "0.45 eV"}}, "failed": {"a barrier's change between two contacts on one III–V crystal": "an error in a change of 0.22 eV, against a bar of 0.40 and 0.17 for predicting no change", "a barrier's change between two nitrides or other such compounds on Si or Ge": "an error in a change of 0.36 eV, against a bar of 0.40 and 0.26 for predicting no change"}}, "notes": ["every interface is clean and at 0 K; the search lets the outer 3 to 4 Å of each crystal mix, which for a reactive metal can take up most or all of the contact, as that may be only 11 Å thick", "the search is short and can miss the lowest arrangement, and the barriers have no image lowering or band bending", "the k-mesh is shifted to leave out the zone's centre, so states at a band's very edge aren't sampled; a negative barrier means that the Fermi level lies in the band, and its size is rough", "VASP supplied the band edges' small steps from the k-mesh to the true extrema, and the spin–orbit shift"], "caution": "Some of these results are doubtful; see the notes after them.", "electron_barrier_eV": 0.24, "hole_barrier_eV": 1.99, "hse06_band_gap_eV": 2.23, "interface_energy_J_per_m2": -2.48, "interface_energy_with_no_reservoir_J_per_m2": -1.95, "values_are": "means over the cells", "cells_without_a_result": 0, "barrier_standard_error_eV": 0.34, "barrier_standard_error_is": "from the difference between a cell's two interfaces", "chemical_potentials_against_the_elements_eV": {"Ga": -0.53, "P": -0.53, "Li": 0.0}, "cells": [{"contact_face": "(110)", "contact_strains_percent": [-4.0, -4.0], "area_angstrom2": 63.0, "formula": "Ga33Li49P41", "electron_barrier_eV": 0.24, "hole_barrier_eV": 1.99, "interface_energy_J_per_m2": -2.48, "rough_electron_barriers_at_the_semiconductors_upper_and_lower_faces_from_the_field_in_its_middle_eV": [-0.1, 0.58], "depth_of_the_deepest_atom_whose_bonding_differs_from_the_bulks_angstrom": 5.8, "k_mesh": [4, 4, 1], "largest_force_eV_per_angstrom": 0.051, "relaxation_settled": true, "thickest_mixed_layer_angstrom": 6.5, "contact_atoms": 49, "contact_atoms_over_3.6_angstrom_from_the_semiconductors": 5, "structure_from_the_learned_potential": {"lattice_angstrom": [[3.854, 5.45, 0.0], [-7.707, 5.45, 0.0], [-1.82, 3.092, 35.507]], "species": ["P", "P", "Li", "Li", "Li", "Li", "Li", "Li", "Li", "Li", "Li", "P", "Li", "P", "Li", "P", "Li", "Li", "Li", "Li", "Li", "P", "P", "P", "Ga", "Ga", "Ga", "Ga", "Ga", "Ga", "P", "P", "P", "Ga", "P", "Ga", "P", "Ga", "P", "Ga", "P", "Ga", "P", "Ga", "P", "Ga", "P", "Ga", "P", "Ga", "P", "Ga", "P", "Ga", "P", "Ga", "P", "Ga", "P", "Ga", "P", "Ga", "P", "Ga", "P", "Ga", "P", "Ga", "P", "Ga", "P", "Ga", "P", "Ga", "P", "P", "P", "P", "Ga", "Li", "Ga", "Li", "Ga", "Li", "Ga", "P", "P", "Ga", "P", "Li", "Li", "Li", "Li", "Li", "Li", "P", "Li", "Li", "P", "Li", "Li", "Li", "Li", "Li", "Li", "Ga", "P", "Li", "Li", "Li", "Li", "Li", "Li", "Li", "Li", "Li", "Li", "Li", "Li", "Li", "Li", "Li", "Li"], "cartesian_positions_angstrom": [[-6.212, 6.755, -14.654], [-1.551, 7.243, -14.433], [-3.881, 6.482, -13.992], [0.414, 5.775, -14.168], [-3.338, 3.169, -13.927], [3.399, 5.585, -13.962], [-0.405, 2.828, -13.875], [-2.089, 9.483, -13.567], [2.028, 3.358, -13.192], [-1.879, 5.32, -12.943], [-5.988, 6.032, -12.194], [-3.956, 4.659, -11.966], [-0.679, 7.465, -11.914], [0.043, 4.396, -11.905], [1.904, 5.894, -11.822], [-3.894, 9.823, -11.796], [-3.67, 7.38, -11.388], [-2.098, 3.531, -11.009], [-0.002, 2.162, -11.003], [-1.905, 9.285, -10.499], [1.966, 3.658, -10.442], [-1.896, 6.914, -9.702], [-5.768, 6.822, -9.646], [1.917, 6.899, -9.632], [-0.027, 5.49, -9.694], [-3.774, 5.477, -9.641], [-3.882, 10.911, -9.567], [-1.902, 8.146, -7.68], [-5.795, 8.136, -7.658], [-1.913, 2.741, -7.658], [0.015, 4.101, -7.76], [-3.842, 4.095, -7.736], [-3.856, 9.498, -7.706], [-3.848, 5.453, -5.771], [-1.916, 6.8, -5.777], [-7.713, 5.442, -5.766], [-5.786, 6.79, -5.765], [0.012, 5.447, -5.779], [-1.921, 1.358, -5.775], [-1.927, 8.175, -3.854], [-3.854, 4.088, -3.854], [-5.781, 8.175, -3.854], [-3.854, 9.538, -3.854], [-1.927, 2.725, -3.854], [0.0, 4.088, -3.854], [-3.854, 5.45, -1.927], [-1.927, 6.812, -1.927], [-7.708, 5.45, -1.927], [-5.781, 6.812, -1.927], [0.0, 5.45, -1.927], [-1.927, 1.362, -1.927], [-1.927, 8.175, 0.0], [-3.854, 4.088, 0.0], [-5.781, 8.175, 0.0], [-3.854, 9.538, 0.0], [-1.927, 2.725, 0.0], [0.0, 4.088, 0.0], [-3.854, 5.45, 1.927], [-1.927, 6.812, 1.927], [-7.708, 5.45, 1.927], [-5.781, 6.812, 1.927], [0.0, 5.45, 1.927], [-1.927, 1.362, 1.927], [-1.927, 8.175, 3.854], [-3.854, 4.088, 3.854], [-5.781, 8.175, 3.854], [-3.854, 9.538, 3.854], [-1.927, 2.725, 3.854], [0.0, 4.088, 3.854], [-3.823, 5.461, 5.764], [-1.905, 6.812, 5.775], [-7.742, 5.396, 5.76], [-5.813, 6.797, 5.802], [-0.011, 5.444, 5.765], [-1.93, 1.406, 5.851], [-3.889, 9.459, 7.711], [-0.019, 4.166, 7.778], [-3.821, 4.129, 7.786], [-1.926, 8.121, 7.703], [-5.88, 5.459, 7.877], [-5.839, 8.132, 7.784], [1.959, 5.53, 7.948], [-1.882, 2.754, 7.886], [-3.884, 10.751, 9.795], [-3.805, 5.611, 9.745], [-5.829, 6.848, 9.802], [-1.92, 7.009, 9.747], [-0.086, 5.394, 9.937], [1.987, 6.925, 9.903], [-3.731, 2.873, 10.227], [1.823, 3.672, 10.61], [-2.108, 9.195, 11.226], [0.108, 1.294, 11.685], [-4.191, 7.321, 11.636], [-1.416, 3.537, 11.717], [-3.75, 4.675, 11.977], [-1.552, 6.14, 12.039], [1.345, 5.724, 12.074], [-4.188, 9.753, 12.409], [-5.727, 5.118, 13.538], [0.381, 8.062, 13.538], [1.482, 3.481, 13.738], [-2.558, 5.042, 14.097], [-3.465, 8.254, 14.286], [2.848, 5.904, 14.23], [-0.018, 5.591, 14.529], [-0.913, 3.017, 14.288], [0.385, 1.916, 16.233], [-3.191, 9.895, 16.77], [-4.274, 4.661, 16.353], [1.343, 7.315, 16.215], [1.587, 4.604, 16.597], [-4.558, 7.306, 17.027], [-1.604, 7.081, 16.209], [-1.251, 4.318, 16.443], [3.004, 5.763, 19.158], [-3.639, 8.439, 19.504], [-0.726, 8.563, 18.582], [0.08, 6.019, 19.114], [0.983, 3.128, 19.09], [-5.803, 5.687, 19.162], [-2.827, 5.663, 18.997], [-1.673, 3.169, 19.01]]}, "structure_relaxed_in_r2scan": {"lattice_angstrom": [[3.854, 5.45, 0.0], [-7.707, 5.45, 0.0], [-1.257, 2.573, 35.478]], "species": ["P", "P", "Li", "Li", "Li", "Li", "Li", "Li", "Li", "Li", "Li", "P", "Li", "P", "Li", "P", "Li", "Li", "Li", "Li", "Li", "P", "P", "P", "Ga", "Ga", "Ga", "Ga", "Ga", "Ga", "P", "P", "P", "Ga", "P", "Ga", "P", "Ga", "P", "Ga", "P", "Ga", "P", "Ga", "P", "Ga", "P", "Ga", "P", "Ga", "P", "Ga", "P", "Ga", "P", "Ga", "P", "Ga", "P", "Ga", "P", "Ga", "P", "Ga", "P", "Ga", "P", "Ga", "P", "Ga", "P", "Ga", "P", "Ga", "P", "P", "P", "P", "Ga", "Li", "Ga", "Li", "Ga", "Li", "Ga", "P", "P", "Ga", "P", "Li", "Li", "Li", "Li", "Li", "Li", "P", "Li", "Li", "P", "Li", "Li", "Li", "Li", "Li", "Li", "Ga", "P", "Li", "Li", "Li", "Li", "Li", "Li", "Li", "Li", "Li", "Li", "Li", "Li", "Li", "Li", "Li", "Li"], "cartesian_positions_angstrom": [[-6.058, 6.863, -14.553], [-1.747, 7.29, -14.209], [-3.881, 5.932, -14.115], [0.365, 5.806, -14.155], [-3.308, 3.038, -13.988], [3.459, 5.773, -13.852], [-0.407, 2.883, -13.961], [-2.039, 9.601, -13.54], [2.044, 3.478, -13.24], [-1.831, 5.193, -12.999], [-5.838, 6.116, -12.146], [-3.916, 4.594, -11.96], [-0.54, 7.402, -11.912], [0.055, 4.369, -11.852], [1.859, 5.902, -11.855], [-3.866, 9.911, -11.781], [-3.257, 7.427, -12.009], [-2.073, 3.384, -11.128], [-0.031, 2.039, -11.17], [-1.889, 9.273, -10.546], [2.002, 3.555, -10.568], [-1.891, 6.925, -9.73], [-5.81, 6.798, -9.614], [1.914, 6.881, -9.598], [-0.028, 5.46, -9.707], [-3.779, 5.534, -9.749], [-3.908, 10.896, -9.554], [-1.895, 8.153, -7.718], [-5.816, 8.126, -7.671], [-1.937, 2.747, -7.678], [-0.002, 4.1, -7.733], [-3.846, 4.128, -7.772], [-3.869, 9.479, -7.684], [-3.852, 5.445, -5.809], [-1.92, 6.814, -5.781], [-7.724, 5.44, -5.786], [-5.792, 6.791, -5.752], [0.003, 5.446, -5.794], [-1.931, 1.368, -5.768], [-1.927, 8.175, -3.854], [-3.854, 4.088, -3.854], [-5.781, 8.175, -3.854], [-3.854, 9.538, -3.854], [-1.927, 2.725, -3.854], [0.0, 4.088, -3.854], [-3.854, 5.45, -1.927], [-1.927, 6.812, -1.927], [-7.708, 5.45, -1.927], [-5.781, 6.812, -1.927], [0.0, 5.45, -1.927], [-1.927, 1.362, -1.927], [-1.927, 8.175, 0.0], [-3.854, 4.088, 0.0], [-5.781, 8.175, 0.0], [-3.854, 9.538, 0.0], [-1.927, 2.725, 0.0], [0.0, 4.088, 0.0], [-3.854, 5.45, 1.927], [-1.927, 6.812, 1.927], [-7.708, 5.45, 1.927], [-5.781, 6.812, 1.927], [0.0, 5.45, 1.927], [-1.927, 1.362, 1.927], [-1.927, 8.175, 3.854], [-3.854, 4.088, 3.854], [-5.781, 8.175, 3.854], [-3.854, 9.538, 3.854], [-1.927, 2.725, 3.854], [0.0, 4.088, 3.854], [-3.824, 5.46, 5.78], [-1.907, 6.825, 5.772], [-7.745, 5.409, 5.771], [-5.806, 6.805, 5.796], [-0.004, 5.449, 5.771], [-1.932, 1.422, 5.848], [-3.886, 9.481, 7.711], [-0.01, 4.186, 7.758], [-3.83, 4.165, 7.791], [-1.912, 8.145, 7.71], [-5.883, 5.48, 7.917], [-5.844, 8.155, 7.789], [1.973, 5.564, 7.978], [-1.887, 2.782, 7.916], [-3.888, 10.754, 9.903], [-3.823, 5.682, 9.788], [-5.848, 6.897, 9.795], [-1.903, 7.019, 9.726], [-0.089, 5.412, 9.955], [1.974, 6.966, 9.917], [-3.758, 2.9, 10.306], [1.781, 3.678, 10.694], [-2.145, 9.103, 11.364], [0.091, 1.388, 11.857], [-4.369, 7.304, 11.846], [-1.502, 3.588, 11.752], [-3.815, 4.741, 11.96], [-1.62, 6.174, 12.098], [1.334, 5.755, 12.139], [-4.231, 9.794, 12.378], [-5.768, 5.213, 13.617], [0.256, 8.14, 13.534], [1.549, 3.48, 13.932], [-2.718, 5.091, 14.208], [-3.39, 8.386, 14.309], [2.891, 5.908, 14.278], [-0.078, 5.663, 14.443], [-0.935, 3.126, 14.181], [0.377, 2.023, 16.105], [-3.458, 9.976, 16.91], [-4.606, 4.603, 16.329], [1.315, 7.506, 16.035], [1.431, 4.861, 16.676], [-4.612, 7.341, 16.905], [-1.598, 7.157, 16.229], [-1.301, 4.386, 16.412], [2.696, 5.232, 19.87], [-3.166, 8.234, 19.443], [-0.348, 8.406, 18.575], [0.021, 5.716, 19.228], [1.276, 2.876, 18.912], [-5.975, 5.492, 19.221], [-2.974, 5.65, 18.725], [-1.358, 3.082, 19.07]]}}], "notes_on_the_results": {"notes": ["in cell 1 the two interfaces together are rich in the semiconductor's anions, as the search could choose among a face's endings and add atoms; a real contact with fewer to draw on could have another barrier", "at electron barriers under 0.14 eV the Fermi level is inside r²SCAN's own conduction band, whose electrons may hold the barrier up", "in its cell the two crystals have mixed, so the interface isn't abrupt: the barrier there is that of the mixed layer found, and not of the contact's own crystal and face, and the interface energy includes the heat of that reaction, as far as this thin cell and short search let it go", "the search could add or remove atoms at the chemical potentials given, as if from a reservoir, and the interface energy includes what that gained; had the two crystals been their only source, with pure elements left over, the same cells would give −1.95 J/m², or less if those elements reacted in turn", "in cell 1 the thin contact has sheared, changed its structure or lost its order, as most atoms in its middle have left its crystal's sites, and the interface energy includes what that gained"]}, "run_times": ["structure search with the learned potential PET-MAD, 3 runs (123 to 174 atoms): 721 to 886 s each on 16 vCPUs (AMD EPYC).", "r²SCAN relaxation in our DFT code (123 atoms): 259 s on 16 vCPUs (AMD EPYC).", "r²SCAN single point in our DFT code (123 atoms): 288 s on 16 vCPUs (AMD EPYC)."]}